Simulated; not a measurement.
{"formula": "Ti4CoNi", "space_group": "P4/mmm", "property": "electric field gradients and quadrupole couplings", "method": {"name": "r²SCAN", "program": "our DFT code", "known_error": "In our tests on 74 crystals, none a known magnet or with a U, 83 quadrupole couplings lay typically 10% from the measured ones, but small ones can be far off, and in four salts with nearly degenerate d orbitals Fe's Mössbauer splittings were mostly 1.6 to 3 times too large."}, "notes": ["The gradients are for atoms at rest. Vzz is the tensor's principal value of largest size. A coupling is the size of eQVzz/h, for the isotope's tabulated quadrupole moment Q (Stone, IAEA, INDC(NDS)-0833, 2021). A site's number counts its element's sites in the structure's order.", "The gradient at Ni is less sure than the known error says. In our repeats of gradients over 0.3 × 10²¹ V/m² that passed our other checks, our DFT code's and VASP's sizes differed by over a quarter at 17 of 48 sites of Ni and 12 of 44 of Ir, against 4% of all others.", "The gradients are those of the magnetic state, whose order, uneven filling of the orbitals or slight distortion can give a site a gradient or an asymmetry that the structure's symmetry forbids. Where it makes a site's atoms differ, the largest is given. An NQR line leaves out the hyperfine field of that order, which would split it.", "The remaining notes are on the crystal's structure and ground state.", "r²SCAN puts the magnetic metals Cr, Fe and Co too low in energy beside many of their compounds, so one that has been made can seem unstable, most of all where that element is among its competing phases.", "r²SCAN can give a metal moments that are too large, or that the real one lacks, and can choose the wrong order."], "caution": "Some of these results are doubtful; see the notes after them.", "values": {"sites": {"Ti1": {"Vzz_1e21_V_per_m2": 1.54, "asymmetry": 0.0, "isotope": "49Ti", "quadrupole_coupling_size_MHz": 9.21, "highest_NQR_line_MHz": 1.97}, "Ti2": {"Vzz_1e21_V_per_m2": 1.82, "asymmetry": 0.0, "isotope": "49Ti", "quadrupole_coupling_size_MHz": 10.8, "highest_NQR_line_MHz": 2.32}, "Co": {"Vzz_1e21_V_per_m2": -1.3, "asymmetry": 0.0, "Vzz_axis": "along c", "isotope": "59Co", "quadrupole_coupling_size_MHz": 13.2, "highest_NQR_line_MHz": 2.84}, "Ni": {"Vzz_1e21_V_per_m2": -1.28, "asymmetry": 0.0, "isotope": "61Ni", "quadrupole_coupling_size_MHz": 5.0, "highest_NQR_line_MHz": 2.5}}}, "structure": {"cell": {"a": 2.994, "c": 9.647}, "sites": [["Ti", "2g", 0, 0, 0.3425], ["Ti", "2h", 0.5, 0.5, 0.155], ["Co", "1a", 0, 0, 0], ["Ni", "1d", 0.5, 0.5, 0.5]], "relaxed_in": "r²SCAN", "starting_structure": "a calculated one from the Open Quantum Materials Database"}, "ground_state": {"method": "r²SCAN", "program": "our DFT code", "energy_above_hull_meV_per_atom": 9, "magnetic_order": "ferromagnetic", "kind_of_order_is_decided_in_this_method": false}, "notes_on_the_results": {"notes": ["By Löwdin's projections, Co's d orbitals hold 7.84 electrons, and dxy + dx²−y² − (dxz + dyz)/2 − dz² is +0.02, with z along the axis of Vzz. These counts move charge from anions to cations, so they compare only between sites with like neighbours, and to about 0.03 electron. A positive imbalance makes Vzz more positive, but uneven p orbitals, which aren't counted, often outweigh it.", "At Ti1, Ti2 and Ni, a coarser mesh of k-points may change the gradient by up to a quarter, or by 0.04 × 10²¹ V/m² where it is small.", "The remaining notes are on the crystal's structure and ground state.", "The magnetic order is undecided, since the lowest states are too close to rank with confidence."]}, "run_times": {"this_property": ["Our DFT code, r²SCAN single point with electric field gradients, 2 runs (6 atoms, spin-polarised): 32 s (2,250 k-points) and 39 s (4,332 k-points) on 16 vCPUs (AMD EPYC).", "Our DFT code, r²SCAN single point (6 atoms, 1,152 k-points, spin-polarised): 82 s on 4 vCPUs (AMD EPYC).", "Together these used 24 vCPU-minutes."]}}